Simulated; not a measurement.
{"formula": "AgBiSeF2", "space_group": "Cmcm", "property": "spin–orbit splittings at the band edges", "method": {"name": "r²SCAN with spin–orbit coupling", "program": "dft", "known_error": "In our tests on 11 semiconductors with no atom heavier than tellurium, r²SCAN's split-off energies were typically 5% under the measured ones (in Carrier and Wei, arXiv:cond-mat/0403409), while its gaps are usually too narrow, and its spin splittings have had only one test against measurement (Sakano et al., arXiv:1205.3005)."}, "notes": ["The bands, and so the gap, were made self-consistent with spin–orbit coupling, with no atom moved.", "The crystal has an inversion, which with time reversal keeps every level twofold, so no band's spins are split.", "Coordinates of k are in the reciprocal axes of the conventional cell.", "The remaining notes are on the crystal's structure and ground state.", "r²SCAN puts Cu's and Ag's filled d levels too high, so such a compound's gap is typically 1 to 2 eV too narrow, and can close.", "With spin–orbit coupling a gap in r²SCAN is usually too narrow, so it needn't be nearer the real one than the gap without."], "values": {"r²SCAN_gap_without_the_coupling_eV": 2.12, "r²SCAN_gap_with_the_coupling_eV": 1.9, "valence_top_at": "Γ", "conduction_bottom_at": "zone-boundary point k = (0, 1, 0)", "valence_spin_splitting_meV": 0, "valence_spin_splitting_coefficient_α_eV_Å": 0, "conduction_spin_splitting_meV": 0, "conduction_spin_splitting_coefficient_α_eV_Å": 0}, "structure": {"cell": {"a": 3.932, "b": 15.316, "c": 7.216}, "sites": [["Ag", "4a", 0, 0, 0], ["Bi", "4c", 0, 0.2597, 0.25], ["Se", "4c", 0, 0.8921, 0.25], ["F", "8f", 0, 0.3001, 0.5636]], "relaxed_in": "r²SCAN", "starting_structure": "a calculated one from the Open Quantum Materials Database"}, "ground_state": {"method": "r²SCAN", "program": "dft", "energy_above_hull_meV_per_atom": 104, "magnetic_order": "none"}, "notes_on_the_results": {"notes": ["Without the coupling, neither edge is a threefold level that lies clear of the other bands, so no split-off energy is given."]}, "run_times": {"this_property": ["r²SCAN+SOC single point with band energies (10 atoms, 48 k-points, with a search for the band edges over many further k-points): 12 s on 16 vCPUs (AMD EPYC)."]}}